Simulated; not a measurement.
{"formula": "BiS2", "space_group": "C2/m", "property": "electric field gradients and quadrupole couplings", "method": {"name": "r²SCAN+rVV10", "program": "dft", "known_error": "In our tests on 74 crystals, 83 quadrupole couplings of various elements lay typically 10% from the measured ones, and within 25% four times in five, though small ones can be far off."}, "notes": ["The gradients are for atoms at rest. Vzz is the tensor's principal value of largest size. A coupling is the size of eQVzz/h, for the isotope's tabulated quadrupole moment Q (Stone, IAEA, INDC(NDS)-0833, 2021, and for Bi arXiv:2503.19488). A site's number counts its element's sites in the structure's order. The gradients are calculated with harder PAW data than usual, which can change the gradients at elements other than Bi by about a tenth.", "Spin–orbit coupling is left out, which can move the gradients at and beside Bi. In our tests it moved some heavy elements' by next to nothing, and Bi's in Bi₂Se₃ by over half.", "The remaining notes are on the crystal's structure and ground state.", "A crystal with this formula and space group has been made, but this one began from another, predicted structure, and needn't have the same arrangement of atoms.", "Without spin–orbit coupling, the gap in r²SCAN+rVV10 of a compound of Pb, Bi or Po can be far wider than the real one, as it is in PbTe and Bi₂Te₃.", "With spin–orbit coupling a gap in r²SCAN+rVV10 is usually too narrow, so it needn't be nearer the real one than the gap without."], "caution": "The crystal's structure or ground state is in some doubt; see the notes after the results.", "structure": {"cell": {"a": 14.992, "b": 4.052, "c": 5.616, "beta": 110.62}, "sites": [["Bi", "4i", 0.1539, 0, 0.0991], ["S", "4i", 0.2122, 0, 0.7136], ["S", "4i", 0.4789, 0, 0.1613]], "relaxed_in": "r²SCAN+rVV10", "starting_structure": "a calculated one from the Alexandria database"}, "values": {"sites": {"Bi": {"Vzz_1e21_V_per_m2": -20.9, "asymmetry": 0.29, "Vzz_axis": "towards a neighbouring S", "isotope": "209Bi", "quadrupole_coupling_size_MHz": 214, "highest_NQR_line_MHz": 35.4}, "S1": {"Vzz_1e21_V_per_m2": 4.98, "asymmetry": 0.33, "isotope": "33S", "quadrupole_coupling_size_MHz": 8.36, "highest_NQR_line_MHz": 4.26}, "S2": {"Vzz_1e21_V_per_m2": 22.8, "asymmetry": 0.02, "isotope": "33S", "quadrupole_coupling_size_MHz": 38.3, "highest_NQR_line_MHz": 19.2}}}, "ground_state": {"method": "r²SCAN+rVV10", "program": "dft", "energy_above_hull_meV_per_atom": 48, "magnetic_order": "none"}, "notes_on_the_results": {"notes": ["By Löwdin's projections, Bi's p orbital along the axis of Vzz holds 0.76 electrons, and the two across it 0.70 each on average. These counts move charge from anions to cations, so they compare only between sites with like neighbours, and to about 0.03 electron. In our tests an imbalance of under 0.2 electron followed the gradient poorly.", "The remaining notes are on the crystal's structure and ground state.", "Another structure of this formula, one from the Materials Project in space group C2/m too but with its atoms arranged differently, lies 36 meV per atom below the crystal."]}, "run_times": {"this_property": ["r²SCAN+rVV10 single point with electric field gradients (6 atoms, 243 k-points, 800 eV cutoff): 25 s on 4 vCPUs (AMD EPYC).", "r²SCAN+rVV10 single point (6 atoms, 243 k-points): 8 s on 4 vCPUs (AMD EPYC).", "Together these used 2.2 vCPU-minutes."]}}